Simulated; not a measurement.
{"material": "P6₃/mcm Ta₅N₆(10-10) on P2₁/m Nb₂Se₃(10-1)", "family": "joints between two conductors", "design": {"substrate": "Nb2Se3", "film": "Ta5N6", "fit": 1}, "method": "One abrupt interface between two stoichiometric slabs in vacuum, at 0 K, with the film strained to the substrate. Indices are on the axes of each space group's standard setting. Each crystal was relaxed beforehand in r²SCAN+rVV10 in VASP. The learned potential PET-MAD ranked its faces and endings, and with D3 chose the arrangement, and but for magnetic metals and some other magnets set the film's thinning and inner displacements and each slab's far face, which DFT holds as they are. r²SCAN+rVV10 in our DFT code (PAW, 480 eV, dipole correction) relaxed up to 6 Å on each side of the interface, and the same atoms of each slab alone, for up to three pairs of endings. The values are those of the pair with the highest work of separation less the cost of its two cuts, which is the potential's less what the bare slabs gain in DFT.", "check_against_measurements": {"summary": "The works were compared with published values for 30 pairs. The 6 pairs of solid elements, whose values rest on estimated surface energies, were 0.27 J/m² off (root mean square), but the 24 of a metal on a carbide, nitride or boride, mostly measured as liquid drops and then raised by 28% (the median by which the solid metals' calculated surface energies exceed their liquids' measured surface tensions), were 1.3 J/m² too high on average, and their differences hardly beat predicting none (1.15 against 1.26 J/m²). The work functions of 41 faces, nearly all of elements, were 0.31 eV off, and 0.11 eV too low on average. Works between other compounds, and the distance, are unchecked. About a fifth of the library was added after this comparison: most of its magnets, ordered alloys and semimetals, every crystal of over 24 atoms, and those with Pr, Nd or a noble gas.", "properties": {"work of separation": {"bar": "missed, with an error in a change of 1.18 J/m², against a bar of 0.45 and 1.44 for predicting no change", "least_change_taken_as_resolved": "1.45 J/m²"}, "contact potential": {"bar": "missed, with an error in a change of 0.41 eV, against a bar of 0.30 and 0.82 for predicting no change", "least_change_taken_as_resolved": "0.45 eV"}}}, "warnings": ["Nothing tests how far the two crystals would react in time, or whether this interface could be grown. Other faces, endings or oxygen contents can give very different values."], "substrate": {"formula": "Nb2Se3", "space_group": "P2_1/m", "lattice_lengths_A": [6.554, 3.453, 9.237], "face": "(10-1)", "cells_in_the_ending": 1, "outer_planes_before_relaxing": "Se₂, NbSe at 0.6 Å, Nb₂ at 1.8 Å, NbSe at 3.1 Å", "on_the_relaxed_bare_face": "each element's outermost atom lies at a depth of 0.0 Å for Se and 1.0 Å for Nb", "bare_work_function_eV": 4.85}, "film": {"formula": "Ta5N6", "space_group": "P6_3/mcm", "lattice_lengths_A": [5.175, 5.175, 10.404], "face": "(10-10)", "cells_in_the_ending": 1, "outer_planes_before_relaxing": "Ta₄N₄, Ta₄N₄ at 1.5 Å", "on_the_relaxed_bare_face": "each element's outermost atom lies at a depth of 0.0 Å for N and 0.1 Å for Ta", "note": "The lattice lengths are the unstrained crystal's, and the bare levels the strained film's.", "bare_work_function_eV": 4.0}, "fit": "2 cells of Ta₅N₆(10-10) on 3 of Nb₂Se₃(10-1), with [1-210] along [101], in 103.2 Å² and 192 atoms; the film is strained by −0.4% and −3.7% in the plane and +1.6% along its normal", "values": {"work_of_separation_J_per_m2": 1.9, "shortest_distance_across_A": 2.53, "contact_potential_eV": -0.84}, "standard_errors": {}, "definitions": {"work_of_separation_J_per_m2": "The energy to part the interface into two relaxed slabs, with the film still strained.", "shortest_distance_across_A": "The shortest distance between an atom of the substrate and one of the film.", "contact_potential_eV": "The film's work function less the substrate's, on the bare faces that join."}, "search": ["the learned potential PET-MAD, with D3's dispersion, relaxed 32 placings of 3 pairs of endings, and has a work of separation of 1.95 J/m² for this one", "Nb₂Se₃ ends, before relaxing and in one cell of its face, in Se₂, NbSe at 0.6 Å, Nb₂ at 1.8 Å, NbSe at 3.1 Å", "Ta₅N₆ ends, before relaxing and in one cell of its face, in Ta₄N₄, Ta₄N₄ at 1.5 Å"], "other_endings": ["in the same DFT with Ta₅N₆ ending in TaN₂, Ta₄N₄ at 1.5 Å, Ta₄N₄ at 3.0 Å (the cut goes through a plane of Ta₂N₄, and leaves it partly filled, with TaN₂), which ranks 0.67 J/m² behind: contact potential −0.73 eV and work of separation 1.08 J/m², with a bare work function of 4.12 eV for Ta₅N₆ and N–Se nearest across (its joined cell's furthest atom, of N, moved 0.62 Å)", "in the same DFT with Ta₅N₆ ending in Ta₂N₄, Ta₄N₄ at 1.5 Å, Ta₄N₄ at 3.0 Å, which ranks 0.77 J/m² behind: contact potential −0.83 eV and work of separation 1.13 J/m², with a bare work function of 4.02 eV for Ta₅N₆ and Ta–Se nearest across (its joined cell's furthest atom, of Se, moved 0.30 Å)"], "bonding": "shortest distance across 2.53 Å (Ta–Se, the film's atom first); contacts within 1.17 times their covalent radii and 0.7 Å of both atoms' shortest: Ta–Se 12.6 per nm² at 2.53–3.12 Å, Ta–Nb 4.8 per nm² at 2.93–3.65 Å", "structure": {"cell_A": [[0.0, 9.964, 0.0], [-10.358, 0.0, 0.0], [0.0, 0.0, 38.4]], "symbols": "Se Se Se Nb Nb Nb Nb Se Se Se Se Se Se Nb Nb Nb Nb Se Se Se Se Se Se Nb Nb Nb Nb Se Se Se Se Se Se Nb Nb Nb Nb Se Se Se Se Se Se Nb Nb Nb Nb Se Se Se Se Se Se Nb Nb Nb Nb Se Se Se Ta Ta N N N N Ta Ta Ta Ta N N N N N N N N Ta Ta Ta Ta Ta Ta N N N N Ta Ta Ta Ta N N N N N N N N Ta Ta Ta Ta Ta Ta N N N N Ta Ta Ta Ta N N N N N N N N Ta Ta Ta Ta Ta Ta N N N N Ta Ta Ta Ta N N N N N N N N Ta Ta Ta Ta Ta Ta N N N N Ta Ta Ta Ta N N N N N N N N Ta Ta Ta Ta Ta Ta N N N N Ta Ta Ta Ta N N N N N N N N Ta Ta Ta Ta", "substrate_atoms": 60, "positions_from_the_learned_potential_A": [[-6.04, 9.72, 7.46], [-4.32, 6.45, 7.33], [-6.04, 3.46, 7.83], [-4.31, 1.62, 8.29], [-4.31, 8.32, 9.04], [-6.04, 5.9, 9.17], [-6.04, 2.66, 10.34], [-4.31, 0.77, 10.63], [-6.04, 7.8, 10.84], [-4.31, 4.66, 10.98], [-6.03, 2.54, 13.26], [-4.32, 9.29, 13.31], [-6.07, 6.37, 13.73], [-4.31, 4.54, 13.99], [-4.3, 1.24, 14.98], [-6.08, 8.77, 15.07], [-5.96, 5.52, 16.18], [-4.31, 3.57, 16.39], [-5.95, 0.56, 16.87], [-4.31, 7.57, 16.63], [-2.58, 9.72, 7.46], [-0.86, 6.45, 7.33], [-2.58, 3.46, 7.83], [-0.86, 1.62, 8.29], [-0.86, 8.32, 9.04], [-2.59, 5.9, 9.17], [-2.59, 2.66, 10.34], [-0.86, 0.77, 10.63], [-2.59, 7.8, 10.84], [-0.86, 4.66, 10.98], [-2.59, 2.54, 13.25], [-0.8, 9.29, 13.34], [-2.56, 6.38, 13.72], [-0.82, 4.51, 13.98], [-0.94, 1.24, 14.99], [-2.56, 8.78, 15.07], [-2.67, 5.52, 16.17], [-0.95, 3.59, 16.42], [-2.68, 0.56, 16.88], [-0.8, 7.41, 16.81], [-9.49, 9.72, 7.46], [-7.77, 6.45, 7.33], [-9.49, 3.46, 7.83], [-7.76, 1.62, 8.29], [-7.77, 8.32, 9.04], [-9.5, 5.9, 9.17], [-9.49, 2.66, 10.34], [-7.77, 0.77, 10.63], [-9.49, 7.8, 10.84], [-7.76, 4.66, 10.98], [-9.49, 2.49, 13.26], [-7.83, 9.29, 13.33], [-9.49, 6.41, 13.73], [-7.81, 4.51, 13.99], [-7.7, 1.24, 14.99], [-9.49, 8.86, 15.22], [-9.5, 5.41, 16.06], [-7.69, 3.59, 16.43], [-9.5, 0.96, 16.79], [-7.83, 7.42, 16.81], [-4.31, 9.51, 31.02], [-9.49, 3.12, 31.02], [-8.19, 9.55, 31.07], [-5.62, 3.08, 31.07], [-3.0, 3.08, 31.07], [-0.44, 9.55, 31.06], [-4.31, 2.15, 29.64], [-9.49, 0.51, 29.64], [-1.72, 3.82, 29.82], [-6.9, 3.82, 29.82], [-8.16, 2.17, 29.64], [-2.98, 0.49, 29.64], [-0.46, 2.17, 29.64], [-5.63, 0.49, 29.64], [-5.64, 2.97, 28.13], [-0.46, 9.66, 28.13], [-2.98, 2.97, 28.13], [-8.16, 9.66, 28.13], [-1.72, 1.33, 28.09], [-6.9, 1.33, 28.1], [-9.49, 3.03, 28.04], [-4.31, 9.6, 28.04], [-4.31, 2.2, 26.59], [-9.49, 0.47, 26.59], [-8.14, 2.15, 26.59], [-5.65, 0.52, 26.59], [-2.97, 0.52, 26.59], [-0.47, 2.15, 26.59], [-4.32, 9.64, 25.12], [-9.49, 2.99, 25.11], [-1.72, 1.33, 25.08], [-6.9, 1.33, 25.08], [-8.16, 9.63, 25.05], [-2.98, 3.0, 25.05], [-0.46, 9.63, 25.05], [-5.64, 3.0, 25.05], [-5.64, 0.51, 23.58], [-0.46, 2.16, 23.58], [-2.98, 0.5, 23.58], [-8.16, 2.17, 23.58], [-1.72, 8.8, 23.56], [-6.9, 8.8, 23.55], [-9.49, 0.52, 23.52], [-4.31, 2.16, 23.52], [-4.31, 9.67, 22.05], [-9.49, 2.96, 22.04], [-8.17, 9.63, 22.08], [-5.64, 3.01, 22.06], [-2.98, 3.01, 22.06], [-0.45, 9.63, 22.09], [-4.31, 2.14, 20.54], [-9.49, 0.52, 20.56], [-1.72, 3.8, 20.52], [-6.9, 3.8, 20.52], [-8.2, 2.17, 20.48], [-3.01, 0.46, 20.47], [-0.42, 2.18, 20.47], [-5.62, 0.47, 20.47], [-5.67, 2.95, 19.07], [-0.5, 9.65, 19.1], [-2.95, 2.95, 19.07], [-8.12, 9.65, 19.1], [-1.76, 1.31, 19.17], [-6.87, 1.32, 19.16], [-9.48, 3.17, 18.97], [-4.31, 9.41, 19.0], [-4.31, 4.53, 31.02], [-9.49, 8.1, 31.02], [-8.19, 4.56, 31.07], [-5.62, 8.07, 31.07], [-3.0, 8.06, 31.07], [-0.44, 4.57, 31.06], [-4.31, 7.13, 29.64], [-9.49, 5.49, 29.64], [-1.72, 8.8, 29.82], [-6.9, 8.81, 29.82], [-8.16, 7.15, 29.64], [-2.98, 5.48, 29.64], [-0.46, 7.15, 29.64], [-5.63, 5.48, 29.64], [-5.64, 7.95, 28.13], [-0.46, 4.67, 28.13], [-2.98, 7.95, 28.13], [-8.16, 4.67, 28.13], [-1.72, 6.31, 28.09], [-6.9, 6.31, 28.1], [-9.49, 8.01, 28.04], [-4.31, 4.62, 28.04], [-4.31, 7.18, 26.59], [-9.49, 5.45, 26.59], [-8.14, 7.13, 26.59], [-5.65, 5.5, 26.59], [-2.97, 5.5, 26.59], [-0.47, 7.13, 26.59], [-4.32, 4.65, 25.12], [-9.49, 7.98, 25.11], [-1.72, 6.31, 25.08], [-6.9, 6.31, 25.08], [-8.16, 4.65, 25.05], [-2.98, 7.98, 25.05], [-0.46, 4.65, 25.05], [-5.64, 7.99, 25.05], [-5.64, 5.49, 23.58], [-0.46, 7.14, 23.58], [-2.98, 5.48, 23.58], [-8.16, 7.14, 23.58], [-1.72, 3.82, 23.54], [-6.9, 3.83, 23.54], [-9.49, 5.5, 23.51], [-4.31, 7.13, 23.53], [-4.31, 4.69, 22.04], [-9.49, 7.94, 22.04], [-8.16, 4.64, 22.06], [-5.64, 7.98, 22.08], [-2.98, 7.98, 22.08], [-0.46, 4.64, 22.05], [-4.31, 7.1, 20.57], [-9.49, 5.53, 20.55], [-1.67, 8.76, 20.6], [-6.94, 8.77, 20.59], [-8.19, 7.16, 20.42], [-3.01, 5.45, 20.45], [-0.43, 7.15, 20.42], [-5.61, 5.45, 20.45], [-5.69, 7.95, 19.17], [-0.46, 4.69, 19.08], [-2.92, 7.95, 19.17], [-8.15, 4.69, 19.09], [-1.78, 6.26, 19.03], [-6.83, 6.26, 19.03], [-9.49, 8.17, 18.93], [-4.31, 4.48, 18.91]], "relaxed_positions_A": [[-6.04, 9.72, 7.46], [-4.32, 6.45, 7.33], [-6.04, 3.46, 7.83], [-4.31, 1.62, 8.29], [-4.31, 8.32, 9.04], [-6.04, 5.9, 9.17], [-6.04, 2.66, 10.34], [-4.31, 0.77, 10.63], [-6.04, 7.8, 10.84], [-4.31, 4.66, 10.98], [-6.04, 2.55, 13.29], [-4.31, 9.31, 13.31], [-6.07, 6.36, 13.77], [-4.31, 4.52, 14.02], [-4.31, 1.25, 15.01], [-6.07, 8.78, 15.06], [-5.92, 5.54, 16.26], [-4.31, 3.56, 16.4], [-5.91, 0.54, 16.9], [-4.31, 7.62, 16.65], [-2.58, 9.72, 7.46], [-0.86, 6.45, 7.33], [-2.58, 3.46, 7.83], [-0.86, 1.62, 8.29], [-0.86, 8.32, 9.04], [-2.59, 5.9, 9.17], [-2.59, 2.66, 10.34], [-0.86, 0.77, 10.63], [-2.59, 7.8, 10.84], [-0.86, 4.66, 10.98], [-2.59, 2.55, 13.29], [-0.79, 9.32, 13.36], [-2.56, 6.36, 13.77], [-0.77, 4.5, 14.02], [-0.86, 1.28, 15.01], [-2.56, 8.78, 15.06], [-2.71, 5.54, 16.26], [-0.97, 3.61, 16.5], [-2.72, 0.54, 16.9], [-0.79, 7.44, 16.83], [-9.49, 9.72, 7.46], [-7.77, 6.45, 7.33], [-9.49, 3.46, 7.83], [-7.76, 1.62, 8.29], [-7.77, 8.32, 9.04], [-9.5, 5.9, 9.17], [-9.49, 2.66, 10.34], [-7.77, 0.77, 10.63], [-9.49, 7.8, 10.84], [-7.76, 4.66, 10.98], [-9.49, 2.49, 13.25], [-7.83, 9.32, 13.36], [-9.49, 6.43, 13.77], [-7.86, 4.5, 14.02], [-7.77, 1.28, 15.02], [-9.49, 8.88, 15.26], [-9.5, 5.4, 16.09], [-7.66, 3.61, 16.5], [-9.49, 0.98, 16.84], [-7.84, 7.43, 16.83], [-4.31, 9.52, 31.05], [-9.49, 3.12, 31.05], [-8.19, 9.55, 31.1], [-5.61, 3.09, 31.1], [-3.0, 3.09, 31.1], [-0.44, 9.56, 31.1], [-4.31, 2.16, 29.67], [-9.49, 0.52, 29.67], [-1.72, 3.83, 29.85], [-6.9, 3.83, 29.85], [-8.16, 2.17, 29.67], [-2.98, 0.5, 29.67], [-0.46, 2.18, 29.67], [-5.63, 0.5, 29.67], [-5.64, 2.98, 28.16], [-0.46, 9.67, 28.16], [-2.97, 2.98, 28.16], [-8.16, 9.66, 28.16], [-1.72, 1.34, 28.12], [-6.9, 1.34, 28.13], [-9.49, 3.04, 28.07], [-4.31, 9.61, 28.07], [-4.31, 2.21, 26.62], [-9.49, 0.48, 26.62], [-8.14, 2.16, 26.62], [-5.65, 0.53, 26.62], [-2.97, 0.53, 26.62], [-0.47, 2.16, 26.62], [-4.31, 9.65, 25.15], [-9.49, 3.0, 25.14], [-1.72, 1.34, 25.11], [-6.9, 1.34, 25.11], [-8.16, 9.64, 25.08], [-2.98, 3.01, 25.08], [-0.46, 9.64, 25.08], [-5.64, 3.01, 25.08], [-5.66, 0.51, 23.61], [-0.47, 2.18, 23.61], [-2.97, 0.51, 23.61], [-8.15, 2.18, 23.61], [-1.72, 8.81, 23.55], [-6.9, 8.81, 23.54], [-9.49, 0.52, 23.56], [-4.31, 2.17, 23.55], [-4.31, 9.69, 22.08], [-9.49, 2.97, 22.07], [-8.15, 9.64, 22.09], [-5.65, 3.02, 22.06], [-2.97, 3.02, 22.06], [-0.47, 9.64, 22.09], [-4.31, 2.13, 20.58], [-9.49, 0.55, 20.61], [-1.7, 3.82, 20.5], [-6.92, 3.82, 20.5], [-8.18, 2.18, 20.51], [-3.0, 0.47, 20.5], [-0.44, 2.18, 20.51], [-5.63, 0.47, 20.5], [-5.67, 2.94, 19.1], [-0.49, 9.68, 19.14], [-2.95, 2.94, 19.1], [-8.13, 9.68, 19.14], [-1.76, 1.32, 19.11], [-6.86, 1.33, 19.11], [-9.49, 3.16, 18.98], [-4.31, 9.43, 18.98], [-4.31, 4.54, 31.05], [-9.49, 8.11, 31.05], [-8.19, 4.57, 31.1], [-5.61, 8.07, 31.1], [-3.0, 8.07, 31.1], [-0.44, 4.58, 31.1], [-4.31, 7.14, 29.67], [-9.49, 5.5, 29.67], [-1.72, 8.81, 29.85], [-6.9, 8.81, 29.85], [-8.16, 7.16, 29.67], [-2.98, 5.49, 29.67], [-0.46, 7.16, 29.67], [-5.63, 5.49, 29.67], [-5.64, 7.96, 28.16], [-0.46, 4.68, 28.16], [-2.97, 7.96, 28.16], [-8.16, 4.68, 28.16], [-1.72, 6.32, 28.12], [-6.9, 6.32, 28.13], [-9.49, 8.02, 28.07], [-4.31, 4.63, 28.07], [-4.31, 7.19, 26.62], [-9.49, 5.46, 26.62], [-8.14, 7.14, 26.62], [-5.65, 5.51, 26.62], [-2.97, 5.51, 26.62], [-0.47, 7.14, 26.62], [-4.31, 4.66, 25.15], [-9.49, 7.98, 25.14], [-1.72, 6.32, 25.11], [-6.9, 6.32, 25.11], [-8.16, 4.66, 25.08], [-2.98, 7.99, 25.08], [-0.46, 4.66, 25.08], [-5.64, 7.99, 25.08], [-5.65, 5.49, 23.61], [-0.47, 7.16, 23.62], [-2.97, 5.49, 23.61], [-8.15, 7.15, 23.62], [-1.73, 3.83, 23.51], [-6.9, 3.83, 23.51], [-9.49, 5.5, 23.55], [-4.31, 7.14, 23.56], [-4.31, 4.7, 22.07], [-9.49, 7.95, 22.08], [-8.15, 4.66, 22.07], [-5.65, 8.0, 22.09], [-2.98, 7.99, 22.09], [-0.47, 4.66, 22.07], [-4.31, 7.11, 20.62], [-9.49, 5.55, 20.6], [-1.67, 8.76, 20.59], [-6.95, 8.76, 20.59], [-8.19, 7.17, 20.47], [-3.01, 5.46, 20.5], [-0.43, 7.17, 20.47], [-5.61, 5.46, 20.5], [-5.68, 7.94, 19.2], [-0.45, 4.75, 19.11], [-2.94, 7.95, 19.2], [-8.17, 4.75, 19.11], [-1.84, 6.23, 18.97], [-6.78, 6.24, 18.97], [-9.49, 8.17, 18.95], [-4.31, 4.51, 18.92]], "largest_force_eV_per_A": 0.064}, "run_times": ["structure search with the learned potential PET-MAD and D3 (192 atoms): 601 s on 16 vCPUs (AMD EPYC).", "r²SCAN+rVV10 relaxation of a slab in our DFT code, 7 runs (60 to 192 atoms): 190 to 2,581 s each on 16 vCPUs (AMD EPYC, Intel Xeon).", "r²SCAN+rVV10 single point of a slab in our DFT code, 3 runs (192 atoms): 239 to 296 s each on 60 vCPUs (AMD EPYC, Intel Xeon).", "r²SCAN+rVV10 single point of a slab in our DFT code, 4 runs (60 to 132 atoms): 66 to 299 s each on 16 vCPUs (AMD EPYC, Intel Xeon)."]}